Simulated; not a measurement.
{"formula": "HoPO4", "space_group": "I4_1/amd", "property": "the elastic constants, and the bulk, shear and Young's moduli", "method": {"name": "small strains, starting from the crystal as relaxed in BEEF-vdW", "program": "VASP 6.6.1", "run_in": "BEEF-vdW", "as_run": ["VASP strained the relaxed crystal, in BEEF-vdW."], "by_quantity": ["bulk modulus: BEEF-vdW, Hill's mean"], "in_general": "The cell is strained slightly along each independent direction, its atoms are relaxed, and the elastic constants are read from the stresses, in the ground state's own method and magnetic order. The moduli are Hill's means for a dense polycrystal at 0 K. They say how a perfect crystal gives at first, and nothing of when it yields or breaks. Our DFT code, VASP or ABINIT gives the forces and stresses, and our own scripts fit the constants to them. Outside our DFT code they also relax the atoms, and they correct VASP's stress for its cutoff.", "caveats": ["Our PAW files hold the 4f electrons of Ho in the core, as those of a trivalent ion, so its 4f moments and levels are left out unless a method treats that shell by name."]}, "notes": ["VASP strained the relaxed crystal, in BEEF-vdW."], "caution": "Some of these results are doubtful; see the notes after them.", "structure": {"origin_choice": 2, "cell": {"a": 6.956, "c": 6.054}, "sites": [["Ho", "4a", 0, 0.75, 0.125], ["P", "4b", 0, 0.25, 0.375], ["O", "16h", 0, 0.076, 0.2149]], "relaxed_in": "BEEF-vdW", "starting_structure": "a measured one from the Crystallography Open Database"}, "values": {"bulk_modulus_in_GPa": 135, "shear_modulus_in_GPa": 63, "Young's_modulus_in_GPa": 163}, "notes_on_the_results": {"notes": ["Elastic constants in GPa (atoms relaxed under strains of about 1%, x along a and y in the plane of a and b): C₁₁ = 248, C₁₂ = 25.4, C₁₃ = 89.8, C₃₃ = 354, C₄₄ = 72.5, C₆₆ = 18.9.", "A polycrystal, by Hill's mean: bulk modulus 135 GPa, shear modulus 62.9 GPa, Young's modulus 163 GPa, Poisson's ratio 0.30. The crystal is so anisotropic that the mean is only a rough guide, since Reuss's and Voigt's bounds put the shear modulus between 50.0 and 75.8 GPa."]}, "run_times": {"this_calculation": ["The learned potential PET-OMat, finite-difference Hessian to precondition DFT's relaxation, 4 runs (12 atoms): 8 to 9 s each on 4 vCPUs (AMD EPYC), summing to 35 s.", "VASP, BEEF-vdW relaxation in a fixed cell for the elastic constants, 4 runs (12 atoms, 5×5×5 k-mesh): from 1.9 min (2 steps) to 4.3 min (3 steps) on 16 vCPUs (AMD EPYC), summing to 13 min.", "Together these used 3.4 vCPU-hours."]}}